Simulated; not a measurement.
{"formula": "MnTaWO6", "space_group": "P4_2nm", "property": "magnetic ground state among collinear orders", "method": {"name": "r²SCAN+U (U = 1.7 eV on Mn and 3 eV on W)", "program": "dft", "known_error": "On oxides and halides with a U in our tests, it told rightly whether a magnet has a net moment or is an antiferromagnet in 158 of 184, missed measured ordered moments by 0.3 μB on average, and gave an order to 10 of 11 that really have none. Its competing phases and elements may have used one too. Put on one zero, their energies agreed within 0.13 meV per atom in nine of ten, but about one magnetic run in fifty ended in another state."}, "notes": ["The moments are spins alone, and a site's is that within a sphere whose radius is about 0.4 of its atom's shortest bond. That holds only a third to three quarters of a 4d or 5d ion's spin.", "The values with spin–orbit coupling rest on a further run, with no atom moved and the spins started along c. All the others leave it out.", "The gap in r²SCAN+U may be too narrow, but a U on Mo or W can also open a gap in a crystal that is really a metal.", "The magnetic orders were compared without spin–orbit coupling, which is strong on W, and can change which is lowest."], "caution": "Some of these results are doubtful; see the notes after them.", "structure": {"cell": {"a": 4.717, "c": 9.438}, "sites": [["Mn", "2a", 0, 0, 0], ["Ta", "2a", 0, 0, 0.3395], ["W", "2a", 0, 0, 0.6681], ["O", "4c", 0.1873, 0.1873, 0.5009], ["O", "4c", 0.2081, 0.2081, 0.8233], ["O", "4c", 0.2141, 0.2141, 0.1831]], "relaxed_in": "r²SCAN+U (U = 1.7 eV on Mn and 3 eV on W)", "starting_structure": "a calculated one from the Alexandria database"}, "values": {"magnetic_order": "antiferromagnetic", "kind_of_order_is_decided_in_this_method": true, "net_moment_μB_per_formula_unit": 0.0, "site_moments_μB": {"Mn": [4.13, -4.13], "W": [0.46, -0.46]}, "with_spin_orbit": {"sizes_of_spin_moments_μB": {"Mn": 4.13, "W": 0.45}}, "without_it_on_the_same_k_points": {"sizes_of_spin_moments_μB": {"Mn": 4.13, "W": 0.46}}, "list_of_orders": [{"order": "the ground state's order (spins opposed in all of the Mn–W pairs at 3.17 Å, half at 3.69 Å, all of the Mn–Mn pairs at 4.71 Å and none of the Mn–W pairs at 6.32 Å)", "energy_meV_per_magnetic_atom": -29}, {"order": "Mn opposed to W (spins opposed in all of the Mn–W pairs at 3.17 Å, all at 3.69 Å, none of the Mn–Mn pairs at 4.71 Å and all of the Mn–W pairs at 6.32 Å)", "energy_meV_per_magnetic_atom": -17.7}, {"order": "spins opposed in none of the Mn–W pairs at 3.17 Å, half at 3.69 Å, all of the Mn–Mn pairs at 4.71 Å and all of the Mn–W pairs at 6.32 Å", "energy_meV_per_magnetic_atom": -15.7}, {"order": "parallel spins", "energy_meV_per_magnetic_atom": 0}]}, "ground_state": {"method": "r²SCAN+U", "program": "dft", "energy_above_hull_meV_per_atom": 28}, "notes_on_the_results": {"notes": ["By their coarse meshes of k-points, the list's energies can be several meV off.", "Spins are opposed in all of the Mn–W pairs at 3.13 Å and in half at 3.69 Å.", "This is the lowest state found from 14 collinear starts. The list's distances and energies, per Mn or W atom, are from rougher runs with fewer k-points, on the structure relaxed from parallel spins. With the two compared states relaxed and with the full k-points, this state lies 31 meV per Mn or W atom below parallel spins. The list leaves out further states, from −15.6 up.", "The electrons with a U may settle in several states, and this is the lowest that a search found in this cell.", "The ground state's band edges weren't searched for again with spin–orbit coupling, so its gap with that may be too wide."]}}